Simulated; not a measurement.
{"formula": "Ti", "space_group": "P6_3/mmc", "property": "the thermal expansion, the Grüneisen parameter, and the volume and bulk modulus when warm", "method": {"name": "quasi-harmonic phonons, starting from the crystal as relaxed in r²SCAN", "program": "The DFT code; the learned potential PET-OMAD; the learned potential PET-MAD; the learned potential PET-OMat", "settings": {"functional": "r2SCAN", "axes": true}, "run_in": "r²SCAN", "by_quantity": ["bulk modulus: r²SCAN, Reuss's bound at 300 K", "Grüneisen parameter: r²SCAN, quasi-harmonic to first order, at 300 K", "heat capacity: r²SCAN, quasi-harmonic to first order, at constant pressure, with the electrons' part, if any, at 300 K", "linear thermal expansion: r²SCAN, quasi-harmonic to first order, at 300 K; a mean over directions", "mean linear thermal expansion: r²SCAN, quasi-harmonic to first order; a mean over directions"], "in_general": "Phonons at a few wavevectors are calculated with the crystal pulled and pushed, after relaxing it in the chosen functional. Grüneisen's relation gives the expansion, at the volume of 0 K. Further anharmonicity and magnetic disorder are left out. For 50 simple crystals at 300 K, PBEsol and r²SCAN were typically 5–10% off measurement, and one time in ten a quarter off (Adachi, 2009; Corruccini and Gniewek, 1961; others). The DFT code gives the forces and stresses. Our own scripts take the compliance and the phonons by finite differences, and sum over the modes. Learned potentials, on structures that they relaxed, usually guide the choice of wavevectors and swelling.", "caveats": ["Learned potentials only chose its wavevectors and screened its stability.", "This first-order formula was chosen here over the full quasi-harmonic one because it matched measured expansions better, and this crystal may have been among those compared."]}, "caution": "Some of these results are doubtful; see the notes after them.", "structure": {"cell": {"a": 2.936, "c": 4.638}, "sites": [["Ti", "2c", "1/3", "2/3", 0.25]], "relaxed_in": "r²SCAN", "starting_structure": "a measured one from the Crystallography Open Database"}, "values": {"mean_linear_thermal_expansion_at_300_K_by_r²SCAN_in_10⁻⁶/K": 7.3, "mean_linear_thermal_expansion_from_300_to_1000_K_by_r²SCAN_in_10⁻⁶/K": 8.0, "mean_Grüneisen_parameter_at_300_K_by_r²SCAN": 1.11, "thermal_pressure_coefficient_at_300_K_by_r²SCAN_in_MPa/K": 2.55, "Reuss_bulk_modulus_at_300_K_by_r²SCAN_in_GPa": "114.3 (and 116.8 at 0 K without vibrations)", "heat_capacity_at_constant_pressure_at_300_K_by_r²SCAN_in_J/(K·mol_of_atoms)": 24.1, "volume_at_300_K_with_vibrations_by_r²SCAN_in_Å³_per_atom": "17.44 (and 17.30 without them)", "mean_linear_thermal_expansion_at_300_K_in_the_full_quasi-harmonic_approximation_by_r²SCAN_in_10⁻⁶/K": 7.5, "share_of_the_positive_part_of_the_expansion_at_300_K_that_modes_with_a_negative_Grüneisen_parameter_cancel_by_r²SCAN_in_%": 0, "thermal_expansion_along_a_at_300_K_by_r²SCAN_in_10⁻⁶/K": 8.4, "thermal_expansion_along_b_at_300_K_by_r²SCAN_in_10⁻⁶/K": 8.4, "thermal_expansion_along_c_at_300_K_by_r²SCAN_in_10⁻⁶/K": 5.2, "lowest_thermal_expansion_in_any_direction_at_300_K_by_r²SCAN_in_10⁻⁶/K": 5.2, "highest_thermal_expansion_in_any_direction_at_300_K_by_r²SCAN_in_10⁻⁶/K": 8.4}, "notes_on_the_results": {"notes": ["Thermal expansion, quasi-harmonic to first order, in the DFT code with r²SCAN. The phonons are frozen waves at 36 special wavevectors, in supercells of up to 24 atoms, with the crystal pulled and pushed by up to 0.8%. As a check, a set that samples the zone more coarsely (14 special wavevectors, in supercells of up to 12 atoms) gives a mean coefficient of 7.3 × 10⁻⁶/K and a mean Grüneisen parameter of 1.10. Along an axis the two sets differ by up to 1.6. Both sets were chosen by the learned potentials PET-OMAD and PET-MAD, which give 6.1 and 6.0 × 10⁻⁶/K for the mean coefficient, on structures that the potentials relaxed and DFT didn't.", "At 300 K the mean linear coefficient is 7.3 × 10⁻⁶/K: 8.4 across c and 5.2 along c. The mean coefficient is 4.1 at 100 K, 6.6 at 200 K, 7.7 at 400 K, 7.9 at 500 K, 8.1 at 700 K, 8.4 at 1000 K and 8.6 at 1300 K, and averages 8.0 from 300 to 1000 K. The modes and the stiffness are kept as at 0 K, so a real crystal's coefficient usually rises further when hot.", "At 300 K the coefficient is the mean Grüneisen parameter, 1.11, times the heat capacity, 2.28 J/(K cm³), over three times the bulk modulus, 115.7 GPa by Reuss's bound, all at the volume that zero-point motion gives at 0 K. The first two multiply to the thermal pressure coefficient, by which the pressure rises at fixed volume: 2.55 MPa/K. The full quasi-harmonic approximation, which lets the crystal soften as it swells and here, as a simplification, takes each frequency as a straight line in the strain, gives 7.5 × 10⁻⁶/K, which is no surer.", "The lowest third of the modes, at 117 cm⁻¹ on average, have a Grüneisen parameter of 0.64, and add 1.4 × 10⁻⁶/K to the mean coefficient. For the middle third (193 cm⁻¹) those are 1.27 and 2.7, and for the highest (248 cm⁻¹) 1.48 and 3.0. In the coarser set of wavevectors the parameters differ from these by up to 0.03, and the frequencies by up to 1%. The electrons add 0.2 × 10⁻⁶/K to the mean coefficient. No mode at these wavevectors has a negative Grüneisen parameter.", "If the cell were held, the thermal pressure would grow by 2.69 across c and 2.27 along c, in MPa/K. The compliances that turn that into strain, at the volume of 0 K, are S₁₁ + S₁₂ = 4.64, S₁₃ = −1.78 and S₃₃ = 6.50 per TPa.", "Zero-point motion changes the static crystal's volume by +0.34%, and warming to 300 K by a further +0.42%, which makes 17.44 Å³ per atom. That takes the bulk modulus from the static crystal's 116.8 GPa to 114.3. The heat capacity at 300 K is 23.9 J/(K·mol of atoms) at constant volume, and 24.1 at constant pressure. Of each, 0.7 is the electrons'.", "The calculated modes' frequencies follow, in cm⁻¹ at the volume of 0 K, with each one's Grüneisen parameter under an even pressure in brackets. At q = (1/12, 0, 0), which stands for 1.4% of the zone: 32 (0.28), 35 (0.18), 68 (1.18), 152 (0.16), 160 (0.32), 181 (3.39). At q = (1/12, 0, 1/4), which stands for 2.8% of the zone: 65 (0.13), 70 (0.44), 127 (1.16), 138 (0.05), 145 (0.25), 200 (2.25). At q = (1/12, 0, 1/2), which stands for 1.4% of the zone: 2 × 108 (0.08), 2 × 113 (0.28), 2 × 198 (1.43). At q = (1/4, 0, 0), which stands for 1.4% of the zone: 83 (0.32), 94 (0.50), 180 (1.37), 190 (2.75), 205 (0.73), 232 (1.18). At q = (1/4, 0, 1/4), which stands for 2.8% of the zone: 107 (0.51), 123 (0.55), 187 (1.49), 188 (0.69), 205 (1.35), 231 (1.61). At q = (1/4, 0, 1/2), which stands for 1.4% of the zone: 2 × 152 (0.64), 2 × 156 (0.89), 2 × 239 (1.44). At q = (5/12, 0, 0), which stands for 1.4% of the zone: 103 (0.07), 117 (0.84), 211 (1.85), 231 (1.82), 235 (0.96), 255 (1.69). At q = (5/12, 0, 1/4), which stands for 2.8% of the zone: 129 (0.40), 150 (0.70), 205 (1.42), 221 (0.96), 242 (1.76), 257 (1.79). At q = (5/12, 0, 1/2), which stands for 1.4% of the zone: 2 × 175 (1.03), 2 × 182 (0.81), 2 × 270 (1.65). At q = (1/12, 1/12, 0), which stands for 1.4% of the zone: 59 (0.28), 66 (0.69), 106 (1.12), 173 (0.51), 181 (3.25), 186 (0.67). At q = (1/12, 1/12, 1/4), which stands for 2.8% of the zone: 83 (0.40), 86 (0.47), 148 (0.99), 160 (0.62), 168 (0.75), 206 (2.03). At q = (1/12, 1/12, 1/2), which stands for 1.4% of the zone: 2 × 118 (0.40), 2 × 135 (0.56), 2 × 209 (1.36). At q = (1/6, 1/12, 0), which stands for 2.8% of the zone: 86 (0.46), 95 (0.66), 149 (1.16), 186 (2.93), 202 (0.81), 218 (1.02). At q = (1/6, 1/12, 1/4), which stands for 5.6% of the zone: 99 (0.38), 115 (0.62), 175 (1.01), 190 (1.05), 191 (1.22), 222 (1.69). At q = (1/6, 1/12, 1/2), which stands for 2.8% of the zone: 2 × 129 (0.64), 2 × 164 (0.77), 2 × 229 (1.40). At q = (1/4, 1/12, 0), which stands for 2.8% of the zone: 107 (0.66), 108 (0.59), 185 (1.30), 197 (2.43), 226 (1.04), 243 (1.32). At q = (1/4, 1/12, 1/4), which stands for 5.6% of the zone: 110 (0.48), 141 (0.73), 187 (1.26), 212 (1.11), 218 (1.39), 241 (1.63). At q = (1/4, 1/12, 1/2), which stands for 2.8% of the zone: 2 × 139 (0.77), 2 × 188 (0.90), 2 × 249 (1.50). At q = (1/3, 1/12, 0), which stands for 2.8% of the zone: 115 (0.51), 118 (0.81), 206 (1.99), 211 (1.45), 239 (1.32), 256 (1.47). At q = (1/3, 1/12, 1/4), which stands for 5.6% of the zone: 114 (0.48), 161 (0.79), 190 (1.29), 228 (1.13), 237 (1.64), 253 (1.71). At q = (1/3, 1/12, 1/2), which stands for 2.8% of the zone: 2 × 144 (0.87), 2 × 205 (0.99), 2 × 264 (1.60). At q = (5/12, 1/12, 0), which stands for 2.8% of the zone: 120 (0.46), 121 (0.91), 210 (1.73), 226 (1.37), 241 (1.70), 263 (1.50). At q = (5/12, 1/12, 1/4), which stands for 5.6% of the zone: 117 (0.45), 172 (0.79), 190 (1.24), 236 (1.16), 245 (1.81), 261 (1.74). At q = (5/12, 1/12, 1/2), which stands for 2.8% of the zone: 2 × 146 (0.89), 2 × 213 (1.01), 2 × 272 (1.66). At q = (1/4, 1/6, 0), which stands for 2.8% of the zone: 121 (0.76), 147 (0.99), 182 (1.35), 199 (2.09), 241 (1.40), 255 (1.26). At q = (1/4, 1/6, 1/4), which stands for 5.6% of the zone: 106 (0.50), 150 (1.04), 202 (1.22), 221 (1.34), 240 (1.40), 248 (1.58). At q = (1/4, 1/6, 1/2), which stands for 2.8% of the zone: 2 × 119 (0.79), 2 × 221 (1.04), 2 × 257 (1.55). At q = (5/12, 1/6, 0), which stands for 1.4% of the zone: 133 (1.00), 152 (1.03), 203 (1.63), 214 (1.46), 241 (1.59), 277 (1.44). At q = (5/12, 1/6, 1/4), which stands for 2.8% of the zone: 106 (0.55), 163 (1.20), 203 (1.00), 246 (1.43), 247 (1.69), 268 (1.53). At q = (5/12, 1/6, 1/2), which stands for 1.4% of the zone: 2 × 109 (0.82), 2 × 238 (1.11), 2 × 272 (1.62). At q = (1/4, 1/4, 0), which stands for 1.4% of the zone: 136 (0.88), 180 (1.62), 182 (1.10), 197 (1.78), 241 (1.43), 273 (1.36). At q = (1/4, 1/4, 1/4), which stands for 2.8% of the zone: 105 (0.64), 143 (1.11), 225 (1.13), 225 (1.50), 247 (1.70), 263 (1.35). At q = (1/4, 1/4, 1/2), which stands for 1.4% of the zone: 2 × 94 (0.68), 2 × 244 (1.15), 2 × 263 (1.56). At q = (1/3, 1/4, 0), which stands for 2.8% of the zone: 150 (1.14), 182 (1.42), 192 (1.58), 202 (1.51), 239 (1.33), 284 (1.43). At q = (1/3, 1/4, 1/4), which stands for 5.6% of the zone: 105 (0.65), 137 (1.09), 227 (1.22), 241 (1.47), 247 (1.59), 274 (1.39). At q = (1/3, 1/4, 1/2), which stands for 2.8% of the zone: 2 × 76 (0.29), 2 × 254 (1.21), 2 × 268 (1.54). Here q is in the reciprocal axes of the conventional cell.", "In DFT the crystal is stable at the wavevectors that were calculated, near the volume that zero-point motion gives it, and hasn't been tested elsewhere. The electrons are smeared by 0.25 eV, which can hide an instability that comes from states near the Fermi level. The crystal is stable throughout the zone in the learned potentials PET-OMAD, PET-MAD and PET-OMat, on structures that the potentials relaxed and DFT didn't. In a metal the axes are much less sure than their mean. Left out are defects, melting and other changes of phase, and any anharmonicity beyond the modes' shift with strain. In our test the first-order coefficient in plain r²SCAN was 15% too low for Ti, and 11% for Cu."], "on_the_method": {"caveats": ["The crystal is stable throughout the zone in the learned potentials PET-OMAD, PET-MAD and PET-OMat, on structures that the potentials relaxed and DFT didn't. In a metal the axes are much less sure than their mean. Left out are defects, melting and other changes of phase, and any anharmonicity beyond the modes' shift with strain. In our test the first-order coefficient in plain r²SCAN was 15% too low for Ti, and 11% for Cu."]}}, "run_times": {"this_calculation": ["The learned potential PET-OMAD, relaxation, and quasi-harmonic phonons in supercells (2-atom unit cell): 34 s on 4 vCPUs (AMD EPYC).", "The learned potential PET-MAD, relaxation, and quasi-harmonic phonons in supercells (2-atom unit cell): 38 s on 4 vCPUs (AMD EPYC).", "The learned potential PET-OMat, relaxation, and quasi-harmonic phonons in supercells (2-atom unit cell): 35 s on 4 vCPUs (AMD EPYC).", "r²SCAN single point, 50 runs: from 3 s (2 atoms, 7,935 k-points) to 45 s (8 atoms, 192 k-points) on 4 vCPUs, summing to 23 min.", "r²SCAN single point, 304 runs: from 12 s (12 atoms, 132 k-points) to 1.8 min (24 atoms, 96 k-points) on 16 vCPUs, summing to 3.1 h.", "Together these used 51 vCPU-hours."]}}